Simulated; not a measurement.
{"formula": "Cu4ZnSn", "space_group": "F-43m", "property": "plasma frequency and Fermi velocity", "method": {"name": "r²SCAN", "program": "The DFT code and BoltzTraP2 26.3.1", "known_error": "In our tests on 28 metals, its plasma frequencies missed the measured ones by 13% in the median and were mostly too high, most of all in the magnets Fe and FeSn, at 1.7 and 2.6 times the measured."}, "notes": ["BoltzTraP2 interpolated the bands from 288 irreducible k-points. The sums over the Fermi surface are at 300 K, without spin–orbit coupling. The plasma frequency is Drude's, unscreened. All electrons are taken to have one mean free path λ, which isn't calculated. Correlations that make electrons heavier are left out.", "The remaining notes are on the crystal's structure and ground state.", "r²SCAN puts grey tin, the reference for Sn, about 0.1 eV per atom too far below white tin, the metal (against the real difference in Mehl et al., arXiv:2010.07168). So a metal's formation energy can be about 0.1 eV too high for each Sn atom, as our fit to measured intermetallics also finds, with a wide scatter. That changes its energy above the hull only where elemental Sn is a competing phase."], "values": {"plasma_frequency_eV": 5.75, "rms_fermi_velocity_1e5_m_per_s": 9.15, "resistivity_times_mean_free_path_1e-16_ohm_m2": 14.5}, "structure": {"cell": {"a": 6.911}, "sites": [["Cu", "16e", 0.6255, 0.6255, 0.6255], ["Zn", "4a", 0, 0, 0], ["Sn", "4c", 0.25, 0.25, 0.25]], "relaxed_in": "r²SCAN", "starting_structure": "a calculated one from the Alexandria database"}, "ground_state": {"method": "r²SCAN", "program": "dft", "energy_above_hull_meV_per_atom": 77, "magnetic_order": "none"}, "notes_on_the_results": {"notes": ["On their own k-mesh, these sums have 0.21 states per eV and atom at the Fermi level.", "The remaining notes are on the crystal's structure and ground state.", "The crystal's relaxation began in space group R3m with 6 atoms in the primitive cell, and ended within 0.03 Å of the higher symmetry of space group F-43m."]}, "run_times": {"this_property": ["r²SCAN single point with band energies, 3 runs (6 atoms, 8×8×8 k-mesh): from 14 s (bands at 111 k-points) to 29 s (bands at 320 k-points) on 4 vCPUs (AMD EPYC), summing to 71 s.", "BoltzTraP2, band interpolation and Boltzmann transport, 2 runs (6 atoms, 3 bands): 9 s (111 irreducible k-points) and 9 s (288 irreducible k-points) on 4 vCPUs (AMD EPYC).", "Together these used 5.9 vCPU-minutes."]}}